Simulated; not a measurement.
{"material": "amorphous Si oxynitride with 30% N", "nominal_atomic_percent": {"N": 19.05, "O": 44.44, "Si": 36.51}, "how_its_cells_were_made": "The learned potential PET-MAD-S 1.6 cooled 6 melts of about 101 atoms (starting temperature 4100 to 4400 K) at 91 to 96 K/ps, with its pressure corrected to DFT's, to 45% of their starting temperature, and then to 300 K in a few ps. VASP, in r²SCAN+rVV10 without spin, then relaxed each glass's atoms and volume at 0 K. Springs kept the hot anions from pairing. So fast a quench leaves more disorder than a real glass has, and the composition may really crystallise or unmix.", "cell": "Number 6 of 6. One cell's values scatter about the glass's.", "atoms_in_the_cell": {"N": 20, "O": 46, "Si": 38}, "structure": {"method": "A learned potential's quench, last relaxed in r²SCAN+rVV10 by our DFT code.", "cubic_cell_side_angstrom": 11.532, "positions_angstrom": {"N": [[6.68, 9.58, 1.68], [4.47, 5.08, 1.9], [10.01, 6.09, 6.05], [1.29, 2.29, 5.59], [6.38, 5.82, 3.97], [0.88, 7.79, 9.84], [10.58, 5.6, 8.86], [7.06, 2.04, 6.71], [9.63, 8.79, 5.21], [9.26, 4.97, 3.62], [11.34, 3.84, 6.8], [8.75, 4.14, 8.04], [8.07, 5.41, 1.48], [8.97, 2.79, 1.69], [9.73, 9.43, 2.29], [7.41, 7.22, 6.34], [3.47, 5.86, 3.99], [8.24, 7.63, 3.13], [5.93, 6.45, 11.4], [2.93, 3.08, 3.57]], "O": [[6.89, 4.53, 6.18], [0.58, 5.84, 11.2], [11.43, 1.34, 7.93], [2.6, 9.07, 8.15], [1.84, 4.91, 1.83], [6.28, 2.46, 1.74], [9.92, 8.31, 7.54], [9.98, 1.13, 11.37], [2.32, 9.87, 10.75], [9.7, 3.62, 10.63], [10.9, 4.41, 1.37], [0.42, 4.87, 4.44], [9.65, 11.29, 9.21], [5.31, 11.48, 5.98], [5.02, 1.38, 8.27], [7.83, 0.41, 2.02], [7.76, 2.01, 4.06], [10.73, 10.21, 11.38], [1.46, 3.56, 11.07], [0.75, 9.07, 6.25], [3.32, 9.69, 5.72], [3.14, 0.45, 4.5], [6.04, 3.72, 8.63], [0.58, 10.47, 8.9], [2.46, 4.72, 6.2], [3.87, 9.81, 1.44], [8.25, 7.83, 0.37], [5.84, 0.32, 0.3], [4.86, 6.12, 6.24], [3.53, 5.16, 10.86], [2.33, 7.79, 0.71], [2.52, 7.24, 6.23], [10.89, 7.12, 3.62], [4.99, 10.19, 3.75], [5.02, 2.58, 10.79], [3.34, 3.23, 9.05], [9.81, 1.87, 5.83], [8.25, 5.76, 10.31], [7.56, 2.14, 10.99], [10.5, 10.83, 6.79], [8.15, 10.69, 11.28], [4.2, 2.3, 5.93], [1.1, 9.93, 1.6], [11.23, 7.89, 0.86], [4.97, 7.75, 2.67], [1.73, 5.24, 8.98]], "Si": [[3.36, 5.98, 5.67], [1.11, 4.02, 5.66], [4.92, 6.2, 3.16], [0.49, 6.17, 9.43], [10.68, 9.26, 6.43], [7.55, 6.36, 0.11], [10.94, 11.36, 8.24], [8.26, 1.95, 5.55], [7.08, 11.01, 0.91], [9.24, 4.77, 9.58], [6.12, 1.92, 0.21], [4.71, 5.55, 0.34], [2.52, 4.24, 9.99], [10.16, 4.94, 7.29], [9.74, 8.3, 3.62], [4.17, 10.83, 4.98], [7.7, 1.96, 2.43], [9.07, 2.43, 0.0], [8.16, 8.64, 1.77], [0.82, 4.5, 0.72], [5.13, 9.31, 2.4], [6.43, 6.06, 5.74], [0.93, 7.43, 11.52], [9.0, 7.54, 6.34], [2.31, 8.78, 6.57], [4.87, 2.72, 9.16], [7.2, 3.68, 7.48], [3.08, 4.54, 2.89], [7.87, 5.98, 3.13], [9.61, 11.2, 10.81], [2.46, 9.44, 0.8], [5.35, 1.41, 6.66], [10.57, 5.73, 4.45], [11.38, 2.17, 6.54], [11.07, 9.47, 1.24], [1.6, 9.32, 9.39], [2.91, 2.04, 4.83], [9.38, 4.41, 1.99]]}}, "density": {"method": "The volume that VASP's r²SCAN+rVV10 gave after the learned potential's quench.", "known_error": "It was 4% from the measured density (root mean square) in 45 oxide glasses and dense films.", "caution": "Some of these results are doubtful; see the notes after them.", "g_per_cm3": 2.26, "notes_on_the_results": {"caution": ["In this cell, 7.8% of the volume lies over 2.2 Å from any atom, where another cell of this glass has 2%. Such holes can put the density, the conductivity and the dielectric constants far under a dense film's."]}}, "thermal_conductivity": {"method": "Calculated by the harmonic theory of Allen and Feldman, in r²SCAN+rVV10 without spin, by our plane-wave PAW DFT code. That relaxed the cell's atoms again at its volume, to 0.003 eV/Å, and found its force constants by perturbation theory, at 500 eV and Γ. They were interpolated to 4×4×4 wavevectors, with the long-ranged forces of the Born charges. A mode's diffusivity sums its couplings to the others by the heat flux, and we gave that sum's delta function a Gaussian's standard deviation of 1.6 meV, which is four spacings of the lower half of the modes. The modes have Bose–Einstein statistics, and the structure is frozen at every temperature. Anharmonicity, the long free paths of sound waves, any electrons' heat and a film's interfaces are left out.", "known_error": "It usually reads low, and it failed its check on films. For about 55 bulk oxide glasses at room temperature, it gave a median 0.8 of the measured value, and 0.65 to 1.1 for eight in ten. About a quarter of those were measured as diffusivities, which we multiplied by our own heat capacities. For 19 oxide and nitride films the median was 0.8 too, but that range was 0.5 to 1.6, and it predicted the changes between one laboratory's films no better than assuming none. In–Zn and In–Ga–Zn oxides read 0.45 to 0.75, and no oxide of Hf or Zr could be checked. Other temperatures are nearly unchecked, and the cold values can be much lower still, as Si₃N₄'s was at 100 K.", "at_300_k_w_per_m_k": 0.923, "along_x_y_and_z_at_300_k_w_per_m_k": [0.984, 0.831, 0.953], "by_temperature_w_per_m_k": {"100 K": 0.416, "150 K": 0.606, "200 K": 0.744, "250 K": 0.846, "300 K": 0.923, "400 K": 1.03, "500 K": 1.1, "600 K": 1.14}}, "dielectric_response": {"method": "Perturbation theory in r²SCAN+rVV10 by our DFT code, on a shifted 2×2×2 mesh, with the ions' part from the harmonic modes at Γ. One soft mode can dominate that part in a cell.", "known_error": "These weren't themselves checked against measurements. In 356 oxide cells both constants were a median 2% above those of a method in VASP, whose static constant erred by about 25% against measured oxides. That one was 1.6 to 1.8 times too high for five of nine films with much La or Zr, and only 0.4 to 0.6 of the four highest measured constants, those of Nb₂O₅, SrTa₂O₆, LaLuO₃ and a bismuth borate.", "electronic_dielectric_constant": 2.47, "static_dielectric_constant": 4.43, "mean_born_charges_e": {"N": -2.0, "O": -1.7, "Si": 3.11}}, "run_times": ["r²SCAN+rVV10 relaxation, perturbation theory with a field and Allen–Feldman sums in our DFT code (104 atoms): 475 s on 16 vCPUs (AMD EPYC)."]}